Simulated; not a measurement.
{"formula": "La3GeSb", "space_group": "Cmcm", "property": "plasma frequency and Fermi velocity", "method": {"name": "r²SCAN+rVV10", "program": "The DFT code and BoltzTraP2 26.3.1", "known_error": "In our tests on 28 metals, its plasma frequencies missed the measured ones by 13% in the median and were mostly too high, most of all in the magnets Fe and FeSn, at 1.7 and 2.6 times the measured."}, "notes": ["BoltzTraP2 interpolated the bands from 306 irreducible k-points. The sums over the Fermi surface are at 300 K, without spin–orbit coupling. The plasma frequency is Drude's, unscreened. All electrons are taken to have one mean free path λ, which isn't calculated. Correlations that make electrons heavier are left out.", "These are the figures of the magnetic order that is given, and can change much with that order.", "The remaining notes are on the crystal's structure and ground state.", "r²SCAN+rVV10 can give a metal moments that are too large, or that the real one lacks, and can choose the wrong order."], "caution": "The crystal's structure or ground state is in some doubt; see the notes after the results.", "values": {"plasma_frequency_eV": 2.32, "rms_fermi_velocity_1e5_m_per_s": 3.08, "resistivity_times_mean_free_path_1e-16_ohm_m2": 30.6, "lowest_plasma_frequency_eV": 1.94, "highest_plasma_frequency_eV": 2.71, "resistivity_times_mean_free_path_along_best_axis_1e-16_ohm_m2": 23.4, "resistivity_times_mean_free_path_along_worst_axis_1e-16_ohm_m2": 40.2, "spin_polarisation_of_current_percent": 17}, "structure": {"cell": {"a": 4.542, "b": 12.329, "c": 11.524}, "sites": [["La", "4c", 0, 0.0566, 0.25], ["La", "8f", 0, 0.3494, 0.057], ["Ge", "4a", 0, 0, 0], ["Sb", "4c", 0, 0.7554, 0.25]], "relaxed_in": "r²SCAN+rVV10", "starting_structure": "a calculated one from the Alexandria database"}, "ground_state": {"method": "r²SCAN+rVV10", "program": "dft", "energy_above_hull_meV_per_atom": 80, "magnetic_order": "ferromagnetic", "kind_of_order_is_decided_in_this_method": false}, "notes_on_the_results": {"notes": ["The plasma frequency is 2.71 eV along b, 2.25 along c and 1.94 along a, with a root mean square of 2.32.", "The resistivity times λ is 23.4 × 10⁻¹⁶ Ω m² along b, 32.9 along c and 40.2 along a, with a harmonic mean of 30.6.", "The mean plasma frequency is 1.78 eV for the majority spin and 1.50 eV for the minority spin, which add in squares. In these sums the two spins have 0.35 and 0.36 states per eV and atom, with root-mean-square velocities of 3.35 and 2.78 × 10⁵ m/s. With one relaxation time, the current's spin polarisation is 17%, in favour of the majority spin.", "The remaining notes are on the crystal's structure and ground state.", "The magnetic order is undecided, since a rougher run with opposed spins, which are slight within the atomic spheres, ended near or below parallel spins and wasn't followed up."]}, "run_times": {"this_property": ["r²SCAN+rVV10 single point with band energies, 5 runs (10 atoms, 288 k-points, spin-polarised): from 38 s (bands at 56 k-points) to 1.7 min (bands at 320 k-points) on 16 vCPUs, summing to 5.7 min.", "BoltzTraP2, band interpolation and Boltzmann transport, 3 runs (10 atoms, 11 bands): from 3 s (56 irreducible k-points) to 5 s (306 irreducible k-points) on 4 vCPUs (AMD EPYC), summing to 11 s.", "Together these used 92 vCPU-minutes."]}}